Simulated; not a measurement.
{"formula": "WO(P2O7)", "space_group": "C2/m", "property": "Raman spectrum", "method": {"name": "harmonic modes at Γ, from force constants by displacements in r²SCAN+rVV10, and Born charges and Raman tensors by perturbation theory in r²SCAN, with Placzek's formula for a powder's areas at 532 nm and 300 K, off resonance", "program": "The DFT code, with our own scripts for the modes, their symmetries and their areas", "known_error": "In our tests on 40 insulators, half of 110 measured Raman lines were met within 1.4%, and nine in ten within 7%; the line of largest area was the one that is measured strongest in 8 of 10 crystals (whose spectra we took from memory), and no efficiency was set against a measured one."}, "notes": ["Strongest means of largest area. Widths aren't calculated, and a narrow line may stand taller.", "Only a few kinds of bond are examined in naming a mode's motion, so it may also stretch others.", "The values leave out spin–orbit coupling.", "The remaining notes are on the crystal's structure and ground state.", "The gap in r²SCAN+rVV10 is typically 20 to 30% too narrow, by our tests."], "caution": "Some of these results are doubtful; see the notes after them.", "values": {"lines_allowed_by_symmetry": 33, "strongest_line_cm-1": 1030, "strongest_line_percent_of_area": 19, "strongest_line_efficiency_1e-9_per_cm_per_sr": 170, "total_efficiency_1e-9_per_cm_per_sr": 880, "lines": [{"frequency_cm-1": 69, "symmetry": "Bg", "area_percent_of_strongest": "<1", "kinetic_energy_and_motion": "W 57%, O 32%"}, {"frequency_cm-1": 72, "symmetry": "Ag", "area_percent_of_strongest": 3, "kinetic_energy_and_motion": "O 68%, P 18%; turns P₂O₇ groups"}, {"frequency_cm-1": 79, "symmetry": "Ag", "area_percent_of_strongest": 5, "kinetic_energy_and_motion": "W 57%, O 29%"}, {"frequency_cm-1": 99, "symmetry": "Bg", "area_percent_of_strongest": "<1", "kinetic_energy_and_motion": "O 89%; turns P₂O₇ groups"}, {"frequency_cm-1": 121, "symmetry": "Bg", "area_percent_of_strongest": "<1", "kinetic_energy_and_motion": "O 87%; turns P₂O₇ groups"}, {"frequency_cm-1": 141, "symmetry": "Ag", "area_percent_of_strongest": 23, "kinetic_energy_and_motion": "W 65%, O 32%"}, {"frequency_cm-1": 177, "symmetry": "Ag", "area_percent_of_strongest": 5, "kinetic_energy_and_motion": "O 81%; bends P₂O₇ groups"}, {"frequency_cm-1": 199, "symmetry": "Bg", "area_percent_of_strongest": 1, "kinetic_energy_and_motion": "O 92%; bends P₂O₇ groups"}, {"frequency_cm-1": 231, "symmetry": "Bg", "area_percent_of_strongest": 9, "kinetic_energy_and_motion": "O 88%; bends P₂O₇ groups"}, {"frequency_cm-1": 243, "symmetry": "Ag", "area_percent_of_strongest": 7, "kinetic_energy_and_motion": "O 70%, P 17%"}, {"frequency_cm-1": 250, "symmetry": "Ag", "area_percent_of_strongest": 13, "kinetic_energy_and_motion": "O 73%, P 22%; shifts P₂O₇ groups"}, {"frequency_cm-1": 272, "symmetry": "Bg", "area_percent_of_strongest": "<1", "kinetic_energy_and_motion": "O 84%"}, {"frequency_cm-1": 293, "symmetry": "Bg", "area_percent_of_strongest": 32, "kinetic_energy_and_motion": "O 87%"}, {"frequency_cm-1": 323, "symmetry": "Ag", "area_percent_of_strongest": 25, "kinetic_energy_and_motion": "O 76%, P 16%"}, {"frequency_cm-1": 363, "symmetry": "Ag", "area_percent_of_strongest": 4, "kinetic_energy_and_motion": "O 87%; bends P₂O₇ groups"}, {"frequency_cm-1": 387, "symmetry": "Bg", "area_percent_of_strongest": 6, "kinetic_energy_and_motion": "O 99%; bends P₂O₇ groups"}, {"frequency_cm-1": 437, "symmetry": "Ag", "area_percent_of_strongest": 4, "kinetic_energy_and_motion": "O 91%; bends P₂O₇ groups"}, {"frequency_cm-1": 445, "symmetry": "Bg", "area_percent_of_strongest": 2, "kinetic_energy_and_motion": "O 98%; bends P₂O₇ groups"}, {"frequency_cm-1": 465, "symmetry": "Ag", "area_percent_of_strongest": 2, "kinetic_energy_and_motion": "O 52%, P 45%; bends P₂O₇ groups"}, {"frequency_cm-1": 473, "symmetry": "Ag", "area_percent_of_strongest": 14, "kinetic_energy_and_motion": "O 97%; bends P₂O₇ groups"}, {"frequency_cm-1": 551, "symmetry": "Ag", "area_percent_of_strongest": 6, "kinetic_energy_and_motion": "O 66%, P 30%; bends P₂O₇ groups"}, {"frequency_cm-1": 570, "symmetry": "Bg", "area_percent_of_strongest": 2, "kinetic_energy_and_motion": "P 55%, O 45%; bends P₂O₇ groups"}, {"frequency_cm-1": 606, "symmetry": "Ag", "area_percent_of_strongest": 27, "kinetic_energy_and_motion": "O 68%, P 32%; bends P₂O₇ groups"}, {"frequency_cm-1": 611, "symmetry": "Bg", "area_percent_of_strongest": 2, "kinetic_energy_and_motion": "O 52%, P 41%; bends P₂O₇ groups"}, {"frequency_cm-1": 744, "symmetry": "Ag", "area_percent_of_strongest": 7, "kinetic_energy_and_motion": "P 68%, O 32%; stretches P–O symmetrically"}, {"frequency_cm-1": 883, "symmetry": "Bg", "area_percent_of_strongest": 39, "kinetic_energy_and_motion": "O 76%, P 24%; stretches P–O antisymmetrically"}, {"frequency_cm-1": 948, "symmetry": "Ag", "area_percent_of_strongest": 7, "kinetic_energy_and_motion": "O 84%, P 16%; stretches P–O"}, {"frequency_cm-1": 967, "symmetry": "Bg", "area_percent_of_strongest": 60, "kinetic_energy_and_motion": "O 69%, P 31%; stretches P–O antisymmetrically"}, {"frequency_cm-1": 1030, "symmetry": "Ag", "area_percent_of_strongest": 100, "kinetic_energy_and_motion": "O 91%; stretches W–O"}, {"frequency_cm-1": 1138, "symmetry": "Ag", "area_percent_of_strongest": 8, "kinetic_energy_and_motion": "O 95%; stretches P–O"}, {"frequency_cm-1": 1152, "symmetry": "Ag", "area_percent_of_strongest": 31, "kinetic_energy_and_motion": "O 81%, P 19%; stretches P–O"}, {"frequency_cm-1": 1205, "symmetry": "Ag", "area_percent_of_strongest": 21, "kinetic_energy_and_motion": "O 70%, P 29%; stretches P–O"}, {"frequency_cm-1": 1309, "symmetry": "Ag", "area_percent_of_strongest": 50, "kinetic_energy_and_motion": "O 57%, P 43%; stretches P–O antisymmetrically"}], "optical_modes_by_where_symmetry_allows_them": {"Raman": "20Ag + 13Bg", "infrared": "12Au + 18Bu"}, "mean_electronic_permittivity": 3.39}, "structure": {"cell": {"a": 15.392, "b": 5.148, "c": 6.901, "beta": 102.55}, "sites": [["W", "4i", 0.0996, 0, 0.2943], ["P", "4i", 0.3365, 0, 0.9531], ["P", "4i", 0.3406, 0, 0.3866], ["O", "4i", 0.0126, 0, 0.7554], ["O", "4i", 0.2424, 0, 0.3611], ["O", "4i", 0.24, 0, 0.8814], ["O", "4i", 0.3733, 0, 0.1872], ["O", "8j", 0.112, 0.2648, 0.1089], ["O", "8j", 0.1142, 0.2621, 0.5012]], "relaxed_in": "r²SCAN+rVV10", "starting_structure": "a calculated one from the Materials Project"}, "ground_state": {"method": "r²SCAN+rVV10", "program": "dft", "energy_above_hull_meV_per_atom": 0, "magnetic_order": "none"}, "notes_on_the_results": {"notes": ["In the vibration at 1030 cm⁻¹, with the largest move of an atom taken as 0.1 Å, the first-order changes of length include −0.01 to +0.02 Å for P–O (1.46 to 1.59 Å long, and changing most at 1.48) and −0.01 to +0.11 Å for W–O (1.69 to 1.94 Å long, and changing most at 1.69).", "For the three strongest lines, the sites with at least 15% of the kinetic energy are: O1 (88%) in the Ag line at 1030 cm⁻¹; O6 (68%) and P2 (31%) in the Bg line at 967 cm⁻¹; O3 (49%) and P1 (42%) in the Ag line at 1309 cm⁻¹. An element's sites are numbered in the structure's order.", "With a least direct gap of only 2.54 eV in r²SCAN+rVV10, the Raman strengths are rough, and in our test a gap of 1.2 eV gave ZnO the wrong strongest line. They grow fast as a gap narrows, so any error in the gap shows in them, and a laser of 2.33 eV that is near the real gap, or above it, gives other strengths, by resonance.", "A separate calculation of its harmonic spectrum, by frozen waves, found no imaginary mode at its own wavevectors."]}, "run_times": {"this_property": ["r²SCAN+rVV10 finite-difference Γ-point phonons with their ground state (22 atoms, 72 k-points): 3.6 min on 16 vCPUs (AMD EPYC).", "r²SCAN DFPT permittivity and Born charges with their ground state (22 atoms, 72 k-points, further k-points of its own for the field's response): 36 s on 16 vCPUs (AMD EPYC).", "r²SCAN DFPT Raman tensors and χ⁽²⁾ with their ground state (22 atoms, 100 k-points, further k-points of its own for the field's response): 5.0 min on 16 vCPUs (AMD EPYC).", "Together these used 2.5 vCPU-hours."]}}